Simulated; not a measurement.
{"material": "amorphous SiO₂/largely crystalline HfO₂ with an oxide layer of 75% V and 25% Sc", "family": "dipole layers between amorphous silica and largely crystalline hafnia", "design": {"dopant": "V", "codopant": "Sc", "share": 25}, "added_cations_1e14_per_cm2": {"Sc": 1.81, "V": 5.44}, "method": "Learned potentials made this structure. NEP89 quenched the two films, and PET-MAD relaxed them, and then, with every mass set to 25 u, melted the middle of the stack at 5000 K, held it at 3200 K for 4.5 ps, cooled it to 1400 K in 9 ps and then to 100 K, and relaxed it. r²SCAN at 500 eV (PAW, Γ point, dipole correction) then relaxed it for up to 12 steps, towards 0.12 eV/Å. Atoms tagged 0 stayed where the potentials put them, and those tagged 2 moved as one body. The undoped stacks' and crystalline oxides' values were calculated beforehand in the DFT code, with the same PAW files. A threshold shift is the vacuum step of a blank, which is the same stack with a layer of HfO₂, less this stack's.", "check_against_measurements": "This method missed its check: for six elements, differences between mean shifts were 0.32 V off, where 0.25 was allowed and predicting no change gives 0.44. That supports a large change's direction, and not its size. The other quantities are unchecked. Measured with Sc alone, in other stacks: −0.05 V for a whole film of its oxide, with fixed charge taken out (Adachi et al., ECS Transactions 11(4), 157, 2007). No measured shift was compared for V.", "limits": "There is no silicon channel, gate metal or fixed charge, and the layer was put at the interface by hand. The potentials have no explicit long-range electrostatics. PET-MAD's energies favour large dipoles more than r²SCAN's do, so it probably exaggerates differences between layers. The slab's free faces can set its gap. The melt's height is fixed by an assumed volume for each oxide, which the added thickness mostly repeats.", "note": "This is one small glass. Its step scatters from glass to glass by 0.6 to 1.2 V, depending on the layer, so only the mean of many is a prediction. A state's shares are as the DFT code divides it among the atoms, and another division would give other shares.", "zero_of_the_shifts": "The blank only adds HfO₂ to HfO₂, which should shift nothing, yet its vacuum step lies 0.26 ± 0.05 V from that of the stack with no layer, for an unknown cause. So the zero of these shifts is unsure by about that much, and those from the blank were mostly more negative than the measured ones. This layer's mean shift is negative from the blank and positive from the stack with no layer, so the calculation doesn't show which way it moves a threshold.", "threshold_shift_of_all_cells_V": {"mean": -0.127, "standard_error": 0.072, "cells": 121, "mean_from_the_stack_with_no_layer": 0.141}, "r2SCAN": {"vacuum_step_hafnia_less_silica_eV": -2.665, "slab_gap_eV": 0.491, "highest_filled_state_shares": {"O": 0.95, "Si": 0.05, "Hf": 0.0, "Sc": 0.0, "V": 0.0}, "lowest_empty_state_shares": {"O": 0.21, "Si": 0.01, "Hf": 0.0, "Sc": 0.0, "V": 0.78}, "threshold_shift_V": 1.299, "largest_force_left_eV_per_angstrom": 0.103, "dopants": {"Sc": {"effective_coordination_number": 4.37, "oxygen_bond_angstrom": 2.049, "share_of_its_oxygens_on_Si": 0.11, "share_of_its_oxygens_on_Hf": 0.67}, "V": {"effective_coordination_number": 3.83, "oxygen_bond_angstrom": 1.734, "share_of_its_oxygens_on_Si": 0.32, "share_of_its_oxygens_on_Hf": 0.55}}, "Si_O_Si_bridges": 43, "oxygens_on_one_Si": 11, "O_O_bonds": 0}, "structure_from_the_learned_potentials": {"cell_angstrom": [10.5, 10.5, 30.0], "elements": "O O O O O Si Si O Si Si Si Si O O O O O O Si O O O Si O Si Si O Si Si O O O O O O Si O O O O Si O O O O Si Si Si O O O Si Si Si O O O O O O O Si O O O Si O O Si Si O O Hf O O O Hf Hf O O O O Hf O O Hf O O Hf O Hf O O O Hf O O O O O Hf Hf O O O O O O O Hf O O O O O O O Hf Hf Hf Hf O O O O O Hf O O Hf Hf O O Hf Hf O O Hf Hf O Hf Hf O O O O Sc O V Sc O O V V O O V O O O O V O O V O O O O O", "tags": "00011101110100101100001110110011101000110001010010101100001001111000111112211211212111211122221112222112222221121112112221112222221211211211122111111111111111111111111111", "positions_angstrom": [[0.65, 7.372, 8.831], [7.923, 1.244, 9.06], [8.606, 9.774, 6.047], [6.826, 4.216, 17.679], [3.694, 0.974, 11.838], [7.243, 7.322, 10.116], [7.054, 9.508, 6.49], [5.562, 4.791, 10.292], [8.595, 2.68, 9.323], [4.372, 7.373, 11.49], [3.577, 5.791, 7.422], [3.53, 10.033, 12.522], [9.646, 9.429, 8.355], [1.666, 3.479, 5.495], [5.682, 7.65, 10.559], [0.365, 2.667, 7.593], [10.28, 7.287, 11.088], [3.511, 8.761, 11.503], [6.63, 6.561, 7.225], [2.725, 1.775, 7.116], [2.504, 6.864, 6.823], [7.392, 6.573, 8.67], [4.558, 1.904, 10.861], [1.034, 1.401, 11.741], [6.578, 3.942, 11.293], [6.426, 0.661, 8.797], [5.351, 0.756, 10.0], [9.157, 6.854, 12.118], [10.016, 9.482, 6.786], [9.395, 3.806, 5.722], [10.009, 2.095, 9.897], [8.327, 8.492, 10.109], [7.72, 5.028, 15.233], [0.58, 0.2, 6.603], [7.775, 6.4, 11.365], [1.262, 1.297, 7.606], [8.175, 3.65, 8.035], [7.003, 2.709, 5.796], [7.944, 3.532, 10.549], [3.552, 6.012, 11.168], [0.353, 3.848, 6.446], [1.536, 0.612, 9.035], [5.041, 6.431, 7.514], [5.721, 2.628, 11.695], [3.737, 4.37, 6.676], [1.177, 1.001, 13.304], [5.783, 1.675, 6.105], [3.136, 2.977, 6.111], [9.363, 5.568, 13.166], [4.432, 2.27, 5.378], [4.793, 9.709, 13.559], [7.929, 3.869, 6.449], [3.877, 4.809, 10.099], [0.473, 0.816, 10.313], [6.676, 9.743, 8.062], [6.801, 7.912, 6.32], [5.627, 1.62, 7.74], [6.175, 0.134, 5.663], [2.185, 10.207, 13.39], [0.434, 5.36, 7.063], [0.163, 8.031, 6.37], [10.032, 8.458, 9.722], [0.046, 9.788, 10.635], [4.663, 7.109, 13.11], [10.159, 8.212, 17.721], [0.928, 6.899, 7.276], [2.892, 5.455, 8.853], [7.207, 5.324, 6.338], [5.368, 3.677, 18.101], [8.268, 4.497, 13.753], [3.621, 3.166, 10.265], [10.196, 0.297, 13.735], [0.115, 0.135, 17.582], [1.509, 0.179, 22.609], [10.253, 8.284, 24.619], [7.107, 4.443, 20.412], [7.562, 5.964, 19.112], [3.256, 1.596, 23.093], [1.195, 1.234, 19.013], [10.362, 9.255, 20.673], [6.758, 0.226, 24.564], [6.357, 9.618, 20.371], [10.254, 6.844, 23.096], [3.038, 4.213, 20.508], [9.116, 10.158, 15.75], [8.735, 3.139, 20.553], [5.005, 7.959, 22.805], [3.839, 7.667, 18.425], [1.846, 10.281, 20.487], [1.514, 2.189, 14.328], [5.006, 9.432, 24.194], [8.516, 5.43, 22.61], [3.255, 0.227, 24.565], [8.502, 7.956, 22.808], [3.219, 9.335, 17.33], [8.915, 7.208, 19.88], [7.078, 1.535, 20.952], [6.752, 8.285, 24.622], [5.005, 2.71, 22.802], [6.757, 5.475, 24.564], [5.006, 4.182, 24.193], [1.547, 3.052, 19.954], [8.958, 3.099, 18.633], [10.258, 5.476, 24.569], [3.256, 5.477, 24.567], [3.256, 8.286, 24.62], [8.516, 0.179, 22.61], [1.508, 5.429, 22.61], [10.258, 0.224, 24.567], [8.75, 3.623, 16.779], [10.476, 4.018, 20.654], [8.506, 2.708, 22.807], [3.139, 1.451, 20.925], [4.059, 10.242, 18.974], [3.279, 9.131, 21.163], [1.505, 7.957, 22.809], [4.618, 5.078, 18.499], [2.661, 5.879, 18.759], [3.254, 6.847, 23.094], [6.753, 6.846, 23.096], [1.506, 9.432, 24.195], [3.724, 8.144, 15.585], [5.144, 2.908, 19.544], [6.768, 7.134, 17.598], [5.01, 0.183, 22.609], [10.257, 3.035, 24.617], [8.506, 9.431, 24.195], [6.754, 3.036, 24.618], [1.508, 2.707, 22.805], [1.508, 4.181, 24.194], [8.38, 10.328, 20.513], [3.258, 3.035, 24.619], [3.648, 6.551, 20.757], [4.927, 4.864, 20.653], [6.755, 1.598, 23.094], [10.161, 1.944, 16.587], [8.936, 0.031, 18.704], [8.509, 4.181, 24.194], [4.708, 8.244, 20.138], [6.163, 6.742, 20.466], [5.151, 0.903, 20.226], [10.257, 1.594, 23.093], [5.007, 5.432, 22.608], [1.816, 10.432, 16.5], [1.558, 9.22, 18.773], [4.967, 10.409, 16.374], [1.276, 2.997, 16.153], [6.986, 4.426, 12.798], [10.449, 7.954, 19.386], [0.107, 6.511, 16.421], [0.005, 4.477, 15.986], [8.855, 3.01, 14.214], [7.529, 6.678, 16.136], [5.898, 1.235, 16.806], [6.391, 7.565, 15.058], [8.831, 7.581, 15.639], [9.755, 9.041, 14.426], [6.3, 1.02, 18.372], [7.558, 0.595, 13.713], [1.01, 6.693, 19.722], [8.853, 5.713, 17.434], [4.904, 8.194, 14.429], [0.567, 8.212, 14.845], [7.454, 1.813, 16.061], [8.63, 1.192, 14.679], [4.816, 2.679, 16.913], [1.873, 3.913, 18.164], [1.892, 6.472, 17.066], [9.867, 1.434, 20.998], [8.939, 8.195, 13.14]]}, "structure_after_r2SCAN": {"cell_angstrom": [10.5, 10.5, 30.0], "elements": "O O O O O Si Si O Si Si Si Si O O O O O O Si O O O Si O Si Si O Si Si O O O O O O Si O O O O Si O O O O Si Si Si O O O Si Si Si O O O O O O O Si O O O Si O O Si Si O O Hf O O O Hf Hf O O O O Hf O O Hf O O Hf O Hf O O O Hf O O O O O Hf Hf O O O O O O O Hf O O O O O O O Hf Hf Hf Hf O O O O O Hf O O Hf Hf O O Hf Hf O O Hf Hf O Hf Hf O O O O Sc O V Sc O O V V O O V O O O O V O O V O O O O O", "tags": "00011101110100101100001110110011101000110001010010101100001001111000111112211211212111211122221112222112222221121112112221112222221211211211122111111111111111111111111111", "positions_angstrom": [[0.65, 7.372, 8.831], [7.923, 1.244, 9.06], [8.606, 9.774, 6.047], [6.867, 4.198, 17.539], [3.69, 0.969, 11.806], [7.241, 7.342, 10.092], [7.054, 9.508, 6.49], [5.554, 4.779, 10.242], [8.595, 2.679, 9.313], [4.363, 7.359, 11.43], [3.577, 5.791, 7.422], [3.541, 10.012, 12.446], [9.646, 9.429, 8.355], [1.666, 3.479, 5.495], [5.675, 7.652, 10.521], [0.365, 2.667, 7.593], [10.293, 7.294, 11.068], [3.486, 8.735, 11.442], [6.63, 6.561, 7.225], [2.725, 1.775, 7.116], [2.504, 6.864, 6.823], [7.392, 6.573, 8.67], [4.554, 1.902, 10.832], [1.072, 1.409, 11.703], [6.559, 3.936, 11.251], [6.426, 0.661, 8.797], [5.36, 0.747, 10.003], [9.149, 6.867, 12.065], [10.016, 9.482, 6.786], [9.395, 3.806, 5.722], [10.003, 2.095, 9.904], [8.334, 8.502, 10.108], [7.735, 5.03, 15.144], [0.58, 0.2, 6.603], [7.764, 6.41, 11.334], [1.262, 1.297, 7.606], [8.175, 3.65, 8.035], [7.003, 2.709, 5.796], [7.939, 3.521, 10.545], [3.554, 5.984, 11.161], [0.353, 3.848, 6.446], [1.536, 0.612, 9.035], [5.041, 6.431, 7.514], [5.701, 2.635, 11.683], [3.737, 4.37, 6.676], [1.239, 0.986, 13.249], [5.783, 1.675, 6.105], [3.136, 2.977, 6.111], [9.372, 5.591, 13.112], [4.432, 2.27, 5.378], [4.831, 9.687, 13.451], [7.929, 3.869, 6.449], [3.871, 4.793, 10.075], [0.471, 0.816, 10.296], [6.676, 9.743, 8.062], [6.801, 7.912, 6.32], [5.627, 1.62, 7.74], [6.175, 0.134, 5.663], [2.211, 10.168, 13.338], [0.434, 5.36, 7.063], [0.163, 8.031, 6.37], [10.046, 8.462, 9.711], [0.055, 9.789, 10.634], [4.686, 7.106, 13.052], [10.227, 8.194, 17.552], [0.928, 6.899, 7.276], [2.892, 5.455, 8.853], [7.207, 5.324, 6.338], [5.409, 3.659, 17.945], [8.271, 4.514, 13.658], [3.612, 3.157, 10.24], [10.244, 0.305, 13.672], [0.155, 0.138, 17.426], [1.553, 0.16, 22.445], [10.298, 8.265, 24.455], [7.15, 4.415, 20.265], [7.632, 5.953, 18.986], [3.301, 1.576, 22.928], [1.233, 1.217, 18.862], [10.419, 9.225, 20.542], [6.802, 0.207, 24.4], [6.399, 9.594, 20.208], [10.299, 6.825, 22.931], [3.072, 4.218, 20.345], [9.09, 10.14, 15.631], [8.778, 3.109, 20.409], [5.049, 7.94, 22.641], [3.861, 7.65, 18.272], [1.863, 10.267, 20.34], [1.599, 2.17, 14.262], [5.05, 9.413, 24.03], [8.561, 5.411, 22.445], [3.3, 0.207, 24.401], [8.547, 7.937, 22.643], [3.246, 9.321, 17.188], [8.942, 7.254, 19.737], [7.132, 1.504, 20.781], [6.796, 8.266, 24.458], [5.05, 2.691, 22.638], [6.801, 5.456, 24.4], [5.05, 4.162, 24.028], [1.598, 3.026, 19.818], [9.008, 3.121, 18.494], [10.303, 5.456, 24.405], [3.3, 5.458, 24.403], [3.301, 8.267, 24.456], [8.561, 0.16, 22.445], [1.552, 5.41, 22.446], [10.302, 0.205, 24.403], [8.777, 3.61, 16.642], [10.516, 3.986, 20.521], [8.55, 2.688, 22.643], [3.172, 1.448, 20.762], [4.12, 10.239, 18.791], [3.336, 9.148, 20.98], [1.549, 7.938, 22.644], [4.647, 5.055, 18.334], [2.697, 5.861, 18.618], [3.298, 6.827, 22.93], [6.798, 6.827, 22.931], [1.55, 9.412, 24.03], [3.726, 8.131, 15.463], [5.179, 2.887, 19.387], [6.804, 7.12, 17.512], [5.055, 0.164, 22.445], [10.302, 3.016, 24.452], [8.55, 9.411, 24.03], [6.798, 3.017, 24.454], [1.553, 2.688, 22.641], [1.552, 4.162, 24.03], [8.425, 10.268, 20.363], [3.302, 3.016, 24.454], [3.698, 6.541, 20.602], [4.976, 4.841, 20.502], [6.799, 1.578, 22.929], [10.193, 1.93, 16.432], [8.983, -0.032, 18.561], [8.553, 4.162, 24.03], [4.755, 8.224, 19.973], [6.208, 6.716, 20.317], [5.186, 0.88, 20.061], [10.301, 1.575, 22.928], [5.051, 5.412, 22.444], [1.833, 10.396, 16.352], [1.59, 9.198, 18.638], [5.006, 10.39, 16.2], [1.318, 3.019, 16.045], [6.958, 4.454, 12.749], [10.498, 7.952, 19.217], [0.151, 6.492, 16.234], [0.021, 4.47, 15.85], [8.878, 3.022, 14.093], [7.574, 6.676, 16.043], [5.937, 1.212, 16.637], [6.423, 7.571, 14.989], [8.849, 7.596, 15.53], [9.771, 9.046, 14.328], [6.338, 0.994, 18.2], [7.637, 0.627, 13.554], [1.036, 6.68, 19.574], [8.887, 5.72, 17.301], [4.941, 8.193, 14.346], [0.58, 8.184, 14.718], [7.506, 1.806, 15.923], [8.684, 1.213, 14.55], [4.87, 2.657, 16.755], [1.903, 3.886, 18.031], [1.914, 6.426, 16.921], [9.914, 1.4, 20.84], [8.912, 8.229, 13.067]]}, "run_times": ["melt and quench of 2 cells with the learned potential PET-MAD, 64 runs (170 atoms): 3,135 to 6,532 s each on 4 vCPUs (AMD EPYC).", "r²SCAN relaxation, 127 runs (170 atoms): 95 to 1,466 s each on 16 vCPUs (AMD EPYC, Intel Xeon).", "HSE06 single point, 4 runs (170 atoms): 606 to 835 s each on 16 vCPUs (AMD EPYC)."]}